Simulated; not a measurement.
{"formula": "Cs2Sr(N3)4", "space_group": "Cmcm", "property": "relaxed structure and formation energy", "method": {"name": "r²SCAN", "program": "dft", "known_error": "On compounds other than oxides and halides in our tests, it missed measured formation enthalpies by 0.06 eV per atom and volumes by 1.6% on average. Its competing phases and elements may have used any of our builds. Put on one zero, their energies agreed within 0.13 meV per atom in nine of ten, but about one magnetic run in fifty ended in another state."}, "notes": ["A learned potential took the relaxation's first steps, and DFT finished it. No distortion of lower symmetry was looked for, except any that an order of spins or orbitals brings, so the crystal may be unstable against one.", "The hull is built from a list of measured and predicted phases of these elements, in the same method. Most of those were relaxed by a learned potential and then loosely by DFT, which in a few left the potential's cell as it was.", "A label such as Cs1 counts that element's sites, in the structure's order.", "The formation energy is relative to bcc Cs, fcc Sr (ferromagnetic in r²SCAN, unlike the real metal; the moments lower that metal by about 8 meV per Sr atom) and N₂ molecules.", "Our list of phases has no other structure of this formula, so none was compared.", "r²SCAN makes azides too stable beside N₂. In our tests without dispersion, 11 metal azides all came out below their measured formation enthalpies (Gray and Waddington, 1956, Proc. R. Soc. Lond. A 235, 106), by 0.5 to 1.1 eV for each N₃ group. So an azide can seem stable though the real one would release energy by giving off N₂.", "The gap in r²SCAN is typically 20 to 30% too narrow, by our tests."], "values": {"formation_energy_eV_per_atom": -0.208, "energy_above_hull_meV_per_atom": 30, "cohesive_energy_eV_per_atom": 4.25, "band_gap_eV": 4.37, "gap_is_direct": false, "least_direct_gap_eV": 4.38, "density_g_per_cm3": 3.18, "volume_Å3_per_atom": 18.16, "magnetic_order": "none", "dimensions_of_bonding": 3, "is_polar": false, "nearest_neighbours_Å": {"N–N": 1.17, "Sr–N": 2.66, "Cs–N": 3.16}, "neighbours": {"Cs1": "8 N at 3.16 to 3.36 Å [1 more N at 3.71 Å]", "Cs2": "17 N at 3.18 to 3.62 Å [3 more N at 3.76 to 3.77 Å]", "Sr": "8 N at 2.66 to 2.82 Å [4 more N at 3.45 to 3.48 Å]", "N1, N3, N5 and N7": "2 N at 1.17 to 1.18 Å (180° apart) and 2 Cs at 3.18 to 3.50 Å", "N2 and N8": "1 N at 1.18 Å and 2 Sr at 2.66 to 2.82 Å", "N4 and N6": "1 N at 1.17 to 1.18 Å and 4 Cs at 3.16 to 3.51 Å", "N9": "1 N at 1.17 Å, 1 Sr at 2.74 Å and 3 Cs (1 at 3.25 and 2 at 3.39 Å)", "N10": "1 N at 1.18 Å, 2 Sr at 2.72 Å and 1 Cs at 3.37 Å", "N11": "1 N at 1.17 Å and 3 Cs (2 at 3.22 and 1 at 3.34 Å)", "N12": "2 N at 1.17 and 1.18 Å (180° apart) and 1 Cs at 3.55 Å", "N13": "1 N at 1.17 Å, 1 Sr at 2.66 Å and 2 Cs at 3.25 and 3.42 Å"}, "shortest_distances_of_other_pairs_Å": {"Cs–Cs": 3.95}, "lowest_mixture_of_other_formulas": [{"formula": "CsN3", "space_group": "I4/mcm", "share_of_atoms": 0.533, "formation_energy_eV_per_atom": -0.192, "structure_is_from": "the Materials Project"}, {"formula": "N2", "space_group": "Pa-3", "share_of_atoms": 0.267, "formation_energy_eV_per_atom": -0.016, "structure_is_from": "the Materials Project"}, {"formula": "SrN2", "space_group": "I4/mmm", "share_of_atoms": 0.2, "formation_energy_eV_per_atom": -0.654, "structure_is_from": "the Materials Project"}], "energy_above_that_mixture_meV_per_atom": 30}, "measured": ["Measured: volume 18.13 Å³/atom (diffraction)."], "structure": {"cell": {"a": 12.711, "b": 14.549, "c": 11.787}, "sites": [["Cs", "8f", 0, 0.1183, 0.0823], ["Cs", "8g", 0.2446, 0.3802, 0.25], ["Sr", "8f", 0, 0.3654, 0.5788], ["N", "4c", 0, 0.3344, 0.25], ["N", "4c", 0, 0.7697, 0.25], ["N", "4c", 0, 0.8506, 0.25], ["N", "4c", 0, 0.9315, 0.25], ["N", "8d", 0.25, 0.25, 0], ["N", "8e", 0.194, 0, 0], ["N", "8e", 0.2858, 0, 0], ["N", "8e", 0.3787, 0, 0], ["N", "8f", 0, 0.3345, 0.1503], ["N", "8g", 0.1344, 0.591, 0.25], ["N", "8g", 0.1956, 0.1547, 0.25], ["N", "8g", 0.22, 0.6233, 0.25], ["N", "16h", 0.1649, 0.2583, 0.5372]], "relaxed_in": "r²SCAN", "before_relaxation": {"source": "a calculated one from the Materials Project", "space_group": "Cmcm", "cell": {"a": 12.788, "b": 14.74, "c": 12.016}, "sites": [["Cs", "8f", 0, 0.1185, 0.0827], ["Cs", "8g", 0.2447, 0.379, 0.25], ["Sr", "8f", 0, 0.3666, 0.5783], ["N", "4c", 0, 0.3365, 0.25], ["N", "4c", 0, 0.7722, 0.25], ["N", "4c", 0, 0.8528, 0.25], ["N", "4c", 0, 0.9337, 0.25], ["N", "8d", 0.25, 0.25, 0], ["N", "8e", 0.1914, 0, 0], ["N", "8e", 0.2836, 0, 0], ["N", "8e", 0.3769, 0, 0], ["N", "8f", 0, 0.3351, 0.1511], ["N", "8g", 0.1306, 0.5893, 0.25], ["N", "8g", 0.1967, 0.1484, 0.25], ["N", "8g", 0.2173, 0.6196, 0.25], ["N", "16h", 0.1649, 0.2602, 0.5371]]}}, "notes_on_the_results": {"notes": ["Through its 8 N, Sr shares a face with 1 Sr, and an edge with 1 Sr. That count leaves out Cs.", "The relaxed crystal is itself among the listed phases, one from the Materials Project, and the Materials Project or the COD lists a sample in its space group.", "No moments survive from a start with parallel spins.", "The band gap is indirect, from the zone-boundary point k = (0, 1, 0) to a point near k = (0.6, 0, 0). At their nearest, the two edges' k-points lie 0.20 Å⁻¹ apart. The least direct gap lies at a point near k = (0.6, 0, 0). Here k is in the reciprocal axes of the conventional cell."]}, "run_times": {"relaxation_and_ground_state": ["The learned potential PET-MAD, first guess at the structure, which DFT may not use (60 atoms): 21 s on 4 vCPUs (AMD EPYC).", "r²SCAN single point, 2 runs (60 atoms): 16 s (36 k-points) and 18 s (8 k-points, spin-polarised) on 16 vCPUs (AMD EPYC).", "r²SCAN relaxation (60 atoms, 8 k-points, 8 steps): 22 s on 16 vCPUs (AMD EPYC).", "r²SCAN single point with band energies, 3 runs (60 atoms, 8 k-points): from 12 s (bands at 7 k-points) to 51 s (bands at 38 k-points) on 16 vCPUs (AMD EPYC), summing to 92 s.", "Together these used 41 vCPU-minutes."]}}